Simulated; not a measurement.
{"formula": "V6MoGe2", "space_group": "C2/m", "property": "relaxed structure and formation energy", "method": {"name": "r²SCAN", "program": "dft", "known_error": "On alloys and other crystals with few anions or none in our tests, it missed measured formation enthalpies by 0.05 eV per atom and volumes by 1.5% on average. Its competing phases and elements may have used any of our builds. Put on one zero, their energies agreed within 0.13 meV per atom in nine of ten, but about one magnetic run in fifty ended in another state."}, "notes": ["A learned potential took the relaxation's first steps, and DFT finished it. No distortion of lower symmetry was looked for, except any that an order of spins or orbitals brings, so the crystal may be unstable against one.", "The hull is built from a list of measured and predicted phases of these elements, in the same method. Most of those were relaxed by a learned potential and then loosely by DFT, which in a few left the potential's cell as it was.", "In our tests the cohesive energies of 22 transition metals missed by 0.4 eV per atom on average, and a compound carries its elements' errors in proportion.", "The states at the Fermi level are averaged over about 0.1 eV.", "A label such as V1 counts that element's sites, in the structure's order.", "The formation energy is relative to bcc V, bcc Mo and diamond Ge.", "Our list of phases has no other structure of this formula, so none was compared."], "values": {"formation_energy_eV_per_atom": -0.258, "energy_above_hull_meV_per_atom": 97, "cohesive_energy_eV_per_atom": 4.86, "band_gap_eV": 0.0, "states_at_fermi_level_per_eV_per_atom": 0.83, "unenhanced_sommerfeld_coefficient_mJ_per_K2_per_mol_of_atoms": 1.97, "density_g_per_cm3": 7.39, "volume_Å3_per_atom": 13.66, "magnetic_order": "none", "dimensions_of_bonding": 3, "is_polar": false, "nearest_neighbours_Å": {"V–V": 2.48, "V–Ge": 2.61, "V–Mo": 2.64}, "neighbours": {"V1": "10 V (6 at 2.48 to 2.60 and 4 at 3.09 to 3.14 Å), 3 Ge (2 at 2.61 and 1 at 2.73 Å) and 1 Mo at 3.03 Å", "V2": "9 V at 2.56 to 3.16 Å, 3 Ge (2 at 2.62 and 1 at 2.73 Å) and 2 Mo at 2.64 Å", "V3": "8 V at 2.60 to 3.16 Å, 4 Ge (2 at 2.65 and 2 at 2.68 Å) and 2 Mo at 2.68 Å", "Mo": "10 V (4 at 2.64, 4 at 2.68 and 2 at 3.03 Å), 2 Ge at 2.85 Å and 2 Mo at 3.14 Å", "Ge": "10 V at 2.61 to 2.73 Å and 1 Mo at 2.85 Å"}, "shortest_distances_of_other_pairs_Å": {"Ge–Ge": 3.14}, "lowest_mixture_of_other_formulas": [{"formula": "V3Ge", "space_group": "Pm-3n", "share_of_atoms": 0.533, "formation_energy_eV_per_atom": -0.384, "structure_is_from": "the Materials Project"}, {"formula": "V5MoGe2", "space_group": "P-4m2", "share_of_atoms": 0.356, "formation_energy_eV_per_atom": -0.379, "structure_is_from": "OQMD"}, {"formula": "V2Mo3", "space_group": "R-3m", "share_of_atoms": 0.111, "formation_energy_eV_per_atom": -0.137, "structure_is_from": "Alexandria"}], "energy_above_that_mixture_meV_per_atom": 97}, "structure": {"cell": {"a": 12.528, "b": 3.14, "c": 6.473, "beta": 105.12}, "sites": [["V", "4i", 0.2148, 0, 0.3488], ["V", "4i", 0.3282, 0, 0.9756], ["V", "4i", 0.4505, 0, 0.6534], ["Mo", "2a", 0, 0, 0], ["Ge", "4i", 0.1249, 0, 0.6897]], "relaxed_in": "r²SCAN", "before_relaxation": {"source": "a calculated one from the Alexandria database", "space_group": "C2/m", "cell": {"a": 12.62, "b": 3.149, "c": 6.508, "beta": 105.22}, "sites": [["V", "4i", 0.2143, 0, 0.3482], ["V", "4i", 0.3281, 0, 0.9758], ["V", "4i", 0.4505, 0, 0.6537], ["Mo", "2a", 0, 0, 0], ["Ge", "4i", 0.1251, 0, 0.6894]]}}, "notes_on_the_results": {"notes": ["No lower state came from starting with parallel or opposed spins. The relaxation ended with a net 0.11 μB in its cell of 9 atoms, which counts as only a trace, so the final run had no spin."]}, "run_times": {"relaxation_and_ground_state": ["The learned potential PET-OMat, first guess at the structure, which DFT may not use (9 atoms): 11 s on 4 vCPUs (AMD EPYC).", "r²SCAN single point, 3 runs (9 atoms): from 12 s to 29 s (both of those: 288 k-points, light settings) on 4 vCPUs (Intel Xeon), summing to 64 s.", "r²SCAN single point, 15 runs: from 15 s (9 atoms, 288 k-points, spin-polarised, light settings) to 69 s (18 atoms, 144 k-points, spin-polarised, light settings) on 16 vCPUs, summing to 6.6 min.", "r²SCAN relaxation, 2 runs (9 atoms, 288 k-points, spin-polarised): 52 s (6 steps) and 72 s (8 steps) on 16 vCPUs (Intel Xeon).", "r²SCAN single point with band energies (9 atoms, 432 k-points, bands at 482 k-points): 17 s on 16 vCPUs (Intel Xeon).", "Together these used 2.5 vCPU-hours."]}}